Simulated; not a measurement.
{"formula": "GdInPo2", "space_group": "R-3m", "property": "a calculation that gave no result", "of": {"calculation": "magnetocrystalline anisotropy", "settings": {"functional": "r2SCAN", "self-consistent": true}}, "method": {"name": "magnetocrystalline anisotropy, for the crystal as relaxed in r²SCAN+rVV10", "program": "dft"}, "notes": ["The remaining notes are on the crystal's structure and ground state.", "Nearly all the compounds of Po from which the hull is built are copies of like elements' compounds, so a missing competing phase is likelier than usual.", "Without spin–orbit coupling, the gap in r²SCAN+rVV10 of a compound of Pb, Bi or Po can be far wider than the real one, as it is in PbTe and Bi₂Te₃.", "With spin–orbit coupling a gap in r²SCAN+rVV10 is usually too narrow, so it needn't be nearer the real one than the gap without.", "r²SCAN+rVV10 can choose the wrong magnetic order, or give one to a crystal that really has none."], "structure": {"cell": {"a": 4.502, "c": 24.476}, "sites": [["Gd", "3a", 0, 0, 0], ["In", "3b", 0, 0, 0.5], ["Po", "6c", 0, 0, 0.2574]], "relaxed_in": "r²SCAN+rVV10", "starting_structure": "a guess, made by putting other elements into another crystal's structure, with its cell estimated from like compounds, by learned potentials and a fit to DFT's volumes"}, "ground_state": {"method": "r²SCAN+rVV10", "program": "dft", "energy_above_hull_meV_per_atom": 21, "magnetic_order": "antiferromagnetic"}, "notes_on_the_results": {"notes": ["The anisotropy is not settled, since in the self-consistent runs with spin–orbit coupling it has next to no gap. Second variation gives K = 0.117 MJ/m³, which isn't given as a value. Spin–orbit coupling is added to the collinear state by second variation. In r²SCAN the spin moments within atomic spheres are Gd ±7.06 μB. Without spin–orbit coupling, and on a rough k-mesh, the gap is about 0.2 eV. The finest k-mesh has 1,728 points, with 159 empty bands and a smearing of 0.05 eV."]}, "run_times": {"this_calculation": ["r²SCAN single point with force-theorem magnetic anisotropy (8 atoms, 64 k-points, spin-polarised): 2.3 min on 4 vCPUs (Intel Xeon).", "r²SCAN single point with force-theorem magnetic anisotropy, 2 runs (8 atoms, 64 k-points, spin-polarised): 4.0 min (512-point k-mesh for the non-self-consistent bands) and 11 min (1,728-point k-mesh for the non-self-consistent bands) on 16 vCPUs (Intel Xeon).", "pymatgen, Ewald sums of magnetic dipoles: 1 s on 4 vCPUs (Intel Xeon).", "r²SCAN+SOC single point (8 atoms, 512 k-points): 20 min on 16 vCPUs (Intel Xeon).", "Together these used 9.3 vCPU-hours."]}}